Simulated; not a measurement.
{"material": "amorphous Zn₃₈Sn₃₂In₃₀ oxide", "family": "amorphous oxide semiconductors", "design": {"base": "Sn", "second": "In", "second_percent": 30, "third": "Zn", "third_percent": 38, "fourth": null, "fourth_percent": 0}, "nominal_atomic_percent": {"In": 12.15, "O": 59.51, "Sn": 12.96, "Zn": 15.38}, "method": "One cell of this glass, which learned potentials quenched from the melt and DFT then relaxed. One cell's values scatter about the glass's. Springs kept the hot anions from pairing. So fast a quench leaves more disorder than a real glass has, and the composition may really crystallise or unmix. VASP then calculated the cells in r²SCAN+rVV10 at one k-point, without spin. A cell counts as relaxed if no force is over 0.15 eV/Å. A learned potential proposes how the ions follow a strain or a field, and directions in which it slides are pinned. That can leave one cell's modulus a fifth too high. The moduli are Voigt's averages, an upper bound. Neighbours are counted within 1.32 times the cation's usual distance to its three nearest anions, and their means are over the cations. The mean bond length averages each kind of bond's median. The formation energy is from the elements' crystals and molecules, whose runs had their own cutoff and k-meshes, with no correction. The electrons' responses are plain r²SCAN's. ε∞ is from our DFT code, by perturbation theory on a 3×3×3 mesh, with the cells as VASP had relaxed them. The ions' part of κ is VASP's, with Born charges from a finite field at one k-point. The spectrum is VASP's, of independent electrons on a 3×3×3 mesh, with the empty bands raised by HSE06's shift. Tauc's line is fitted where α is 30,000 to 200,000 per cm, and no gap is given where it ends well below the cells' lowest transitions. The index is at 633 nm, from our DFT code's ε∞, with that spectrum's dispersion.", "check_against_measurements": {"summary": "Against measurements on dense films and bulk glasses of oxides and oxynitrides, this method's mean error, and its root-mean-square error in a change, were: density 1% low and 5% (45 cases); Young's modulus 18% low and 21% (29 cases); index 1% high and 3% (34 cases); dielectric constant κ 3% low and 37% (76 cases); Tauc gap 13% low and 23% (31 cases, and 1 with no value). Over amorphous materials of all sorts, they were 1% high and 2% for 50 bond lengths, and 1% high and 13% for 53 coordination numbers. No formation energy or thermal conductivity was compared. Those cases had ε∞ from VASP's finite field at one k-point, so the index and κ with our DFT code's ε∞ haven't been compared with measurements.", "properties": {"density": {"bar": "met", "least_change_taken_as_resolved": "12%"}, "Young's modulus": {"bar": "missed, with an error in a change of 21% (23% among films), against a bar of 11% and 64% for predicting no change", "least_change_taken_as_resolved": "26%"}, "refractive index": {"bar": "missed, with an error in a change of 4.1% among films, against a bar of 3.5% and 19% for predicting no change", "least_change_taken_as_resolved": "7%"}, "dielectric constant κ": {"bar": "missed, with an error in a change of 37% (45% among films), against a bar of 15% and 90% for predicting no change", "least_change_taken_as_resolved": "57%"}, "mean bond length": {"bar": "missed, with an error in a change of 2.7% among films, against a bar of 2% and 22% for predicting no change", "least_change_taken_as_resolved": "4%"}, "mean coordination number": {"bar": "missed, with an error in a change of 13% (15% among films), against a bar of 10% and 69% for predicting no change", "least_change_taken_as_resolved": "17%"}}}, "atoms_in_the_cell": {"In": 12, "O": 59, "Sn": 13, "Zn": 15}, "density_g_per_cm3": 6.478, "youngs_modulus_gpa": 118.076, "mean_coordination": 5.35, "mean_bond_length_angstrom": 2.086, "formation_energy_ev_per_atom": -1.725, "static_dielectric_constant": 16.051, "refractive_index": 2.155, "bulk_modulus_gpa": 107.621, "shear_modulus_gpa": 44.823, "electronic_dielectric_constant": 4.364, "hse06_gap_between_levels_at_gamma_ev": 1.93, "failures": [], "structure_from_the_learned_potential": {"cubic_cell_side_angstrom": 10.775, "positions_angstrom": {"In": [[6.559, 8.503, 10.171], [1.877, 5.935, 8.212], [7.533, 8.016, 6.851], [0.599, 7.463, 1.641], [4.877, 10.277, 7.138], [0.167, 9.498, 6.857], [6.152, 0.54, 1.717], [4.2, 0.567, 9.917], [6.424, 3.655, 1.854], [9.629, 4.06, 3.461], [9.675, 3.951, 8.067], [9.924, 7.473, 9.354]], "O": [[2.567, 6.462, 4.638], [8.259, 7.925, 0.604], [10.747, 8.938, 10.763], [7.771, 10.373, 2.544], [2.554, 5.053, 10.031], [0.169, 4.587, 4.91], [9.168, 9.193, 7.972], [6.326, 5.924, 7.198], [1.065, 7.949, 8.364], [10.603, 5.762, 7.826], [7.514, 4.638, 3.425], [6.545, 9.323, 8.198], [2.621, 7.932, 0.128], [10.032, 3.709, 1.47], [0.978, 10.638, 8.41], [5.551, 8.712, 5.831], [7.153, 7.505, 3.31], [10.055, 9.002, 2.748], [2.506, 1.025, 3.078], [2.535, 10.541, 0.439], [8.04, 9.362, 5.158], [1.845, 5.63, 2.041], [3.909, 1.065, 5.952], [4.446, 4.387, 1.656], [2.807, 1.968, 9.013], [5.831, 0.99, 8.526], [10.483, 0.181, 5.45], [4.685, 1.9, 0.663], [5.121, 5.93, 4.692], [7.769, 10.308, 10.474], [3.644, 9.731, 8.712], [0.047, 3.324, 9.847], [2.703, 4.16, 6.965], [4.409, 7.138, 1.95], [5.222, 4.032, 8.992], [1.974, 8.742, 2.678], [0.173, 2.554, 7.111], [0.005, 6.182, 0.02], [2.866, 9.118, 5.56], [7.488, 2.131, 1.0], [8.39, 6.528, 5.602], [5.784, 3.532, 6.175], [9.217, 2.03, 3.939], [10.749, 7.922, 5.466], [9.757, 6.251, 2.772], [7.866, 1.214, 6.865], [3.654, 6.651, 7.475], [7.996, 6.953, 8.876], [8.586, 3.83, 6.159], [5.44, 6.796, 9.973], [4.784, 9.984, 3.111], [1.995, 2.793, 1.017], [5.199, 9.779, 0.461], [3.338, 3.733, 3.983], [5.443, 2.136, 3.13], [7.244, 5.154, 0.612], [9.304, 1.401, 9.2], [7.874, 3.768, 9.025], [10.214, 0.764, 1.119]], "Sn": [[4.048, 7.416, 5.717], [7.956, 6.448, 1.933], [3.677, 5.662, 3.094], [7.956, 0.058, 8.516], [0.964, 4.493, 0.556], [1.839, 9.322, 9.651], [6.995, 5.054, 5.444], [3.653, 9.02, 1.622], [9.284, 2.322, 0.199], [9.493, 1.911, 5.882], [9.159, 9.762, 1.108], [3.537, 2.546, 2.28], [6.721, 5.419, 9.281]], "Zn": [[10.279, 6.069, 5.896], [3.821, 6.372, 0.107], [2.848, 2.232, 7.124], [4.855, 2.474, 4.936], [1.281, 0.806, 1.583], [4.566, 4.839, 7.279], [9.175, 10.598, 3.996], [6.465, 9.174, 3.94], [1.489, 8.215, 4.412], [3.298, 10.621, 4.376], [3.679, 3.421, 9.977], [1.975, 4.424, 5.204], [6.588, 2.678, 7.828], [9.045, 7.902, 4.162], [0.721, 1.684, 8.842]]}}, "structure_relaxed_by_dft": {"cubic_cell_side_angstrom": 10.749, "positions_angstrom": {"In": [[6.539, 8.493, 10.13], [1.896, 5.903, 8.214], [7.52, 7.984, 6.818], [0.602, 7.461, 1.622], [4.859, 10.286, 7.114], [0.24, 9.461, 6.818], [6.118, 0.552, 1.743], [4.196, 0.581, 9.886], [6.381, 3.656, 1.867], [9.597, 4.039, 3.43], [9.718, 3.923, 8.041], [9.92, 7.462, 9.304]], "O": [[2.543, 6.458, 4.644], [8.248, 7.923, 0.596], [10.735, 8.931, 10.715], [7.749, 10.347, 2.521], [2.566, 5.022, 10.03], [0.15, 4.528, 4.901], [9.186, 9.165, 7.921], [6.335, 5.895, 7.194], [1.096, 7.92, 8.324], [10.595, 5.75, 7.808], [7.485, 4.606, 3.436], [6.537, 9.291, 8.15], [2.627, 7.897, 0.133], [9.954, 3.738, 1.43], [1.022, 10.609, 8.375], [5.504, 8.715, 5.798], [7.129, 7.476, 3.295], [10.041, 8.996, 2.725], [2.463, 1.021, 3.076], [2.531, 10.523, 0.439], [8.011, 9.331, 5.141], [1.832, 5.631, 2.053], [3.815, 1.07, 5.964], [4.417, 4.401, 1.658], [2.805, 1.964, 8.993], [5.846, 0.984, 8.497], [10.498, 0.167, 5.421], [4.644, 1.93, 0.661], [5.099, 5.926, 4.702], [7.762, 10.295, 10.415], [3.67, 9.687, 8.701], [0.075, 3.322, 9.817], [2.676, 4.172, 6.972], [4.399, 7.144, 1.978], [5.263, 4.007, 8.957], [1.968, 8.746, 2.665], [0.294, 2.504, 7.084], [0.012, 6.176, 0.007], [2.781, 9.097, 5.59], [7.424, 2.132, 0.99], [8.374, 6.492, 5.577], [5.786, 3.504, 6.152], [9.204, 2.013, 3.924], [10.705, 7.889, 5.44], [9.743, 6.24, 2.765], [7.886, 1.195, 6.815], [3.677, 6.631, 7.492], [7.992, 6.94, 8.853], [8.582, 3.789, 6.196], [5.449, 6.764, 9.969], [4.753, 9.976, 3.119], [1.929, 2.785, 1.072], [5.2, 9.775, 0.464], [3.317, 3.733, 3.99], [5.405, 2.133, 3.14], [7.234, 5.13, 0.616], [9.31, 1.395, 9.136], [7.937, 3.736, 9.082], [10.154, 0.809, 1.058]], "Sn": [[4.009, 7.413, 5.737], [7.948, 6.443, 1.911], [3.668, 5.661, 3.109], [7.965, 0.039, 8.457], [0.957, 4.489, 0.566], [1.86, 9.288, 9.624], [6.978, 5.027, 5.434], [3.645, 9.015, 1.615], [9.19, 2.376, 0.135], [9.532, 1.901, 5.863], [9.144, 9.767, 1.085], [3.499, 2.547, 2.289], [6.742, 5.395, 9.265]], "Zn": [[10.263, 6.041, 5.878], [3.837, 6.33, 0.136], [2.581, 2.212, 7.083], [4.792, 2.445, 4.96], [1.241, 0.827, 1.562], [4.556, 4.797, 7.251], [9.143, 10.581, 3.979], [6.429, 9.143, 3.923], [1.457, 8.191, 4.373], [3.225, 10.594, 4.385], [3.709, 3.409, 9.934], [1.962, 4.44, 5.204], [6.609, 2.668, 7.806], [9.033, 7.884, 4.143], [0.718, 1.637, 8.927]]}}, "run_times": ["r²SCAN response to a field in our DFT code, 4 runs (99 to 101 atoms): 28 to 33 s each on one H100."]}